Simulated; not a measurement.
{"title": "In in place of Ga, by its depth in GaAs(001)-c(4×4)β, strained by +3.0% in its plane", "sort": "surface segregation", "process": "epitaxy on GaAs from the vapour, or its doping, pretreatment or contamination", "equation": "In (deep) + Ga (shallow) → In (shallow) + Ga (deep)", "surface": "GaAs(001)-c(4×4)β, strained by +3.0% in its plane: blocks of three As dimers on a whole layer of As. It is clean.", "series": [{"series": "surface segregation, as the strain changes (dopant: In; its sublattice: cation sites; crystal: GaAs; face: (001)-c(4×4)β; cover: none)", "what_changes": "the strain", "here": "strained by +3.0% in its plane"}, {"series": "surface segregation, as the dopant changes (its sublattice: cation sites; crystal: GaAs; face: (001)-c(4×4)β; cover: none; strain: strained by +3.0% in its plane)", "what_changes": "the dopant", "here": "In"}, {"series": "surface segregation, as the face changes (dopant: In; its sublattice: cation sites; crystal: GaAs; cover: none; strain: strained by +3.0% in its plane)", "what_changes": "the face", "here": "(001)-c(4×4)β"}], "method": {"slab": "The slab has 14 atomic layers, and was built, before its strain, at the bulk's r²SCAN+rVV10 lattice constants. Its lowest two layers are held, as is the underside's ending of H on three dangling bonds in four. The top's reconstruction and cover were chosen, and weren't tested against others. The dopant was relaxed from the lattice's sites. No other form, such as an interstitial, was searched for. For this record DFT relaxed all but the 28 held atoms of the slab's 122 (Ga₄₇InAs₆₂H₁₂), in a periodic cell of 11.63 by 11.63 Å at 90° (1.35 nm²) that is 32.5 Å high.", "dft": "Plane-wave PAW DFT in our DFT code, with a cutoff of 510 eV (around which the plane waves fade out), a 2×2 mesh of k-points shifted from Γ by 0.5 and 0.5 of a step, Gaussian smearing of 0.02 eV and a dipole correction. Structures were converged on r²SCAN+rVV10's own forces, to 0.03 eV/Å unless a doubt says otherwise, by our optimiser, in which a learned potential only chooses the next point. Each energy is then a single point with a search for lower electronic states, magnetic ones included. The values in HSE06-D3(BJ), rev-vdW-DF2, RPBE and ωB97M-V are such single points on r²SCAN+rVV10's structures, and not those methods' own minima or saddles. RPBE has no dispersion term, so can put a state that dispersion binds, as it does a large adsorbed molecule, far too high.", "search": "Each slab was relaxed by DFT from the built lattice, with no search for rebuilt forms, so a lower form may exist."}, "known_errors": ["This sort of step missed our check against measurements. Against 6 measured segregation enthalpies on Si(001) and Ge(001), r²SCAN+rVV10 was off by 0.29 eV on average (53% of their mean size), and too low in 4. On the same structures the error was 0.30 eV (53%) in HSE06-D3(BJ), 0.26 eV (47%) in rev-vdW-DF2, 0.28 eV (51%) in RPBE. Of 9 differences over 0.3 eV between those cases, r²SCAN+rVV10 had the right sign in 8, and was off by 0.39 eV (72%) on average. The references are all one laboratory's, from growth that may not have reached equilibrium, and no compound was checked.", "On our structures, mostly of non-metals, VASP's single points repeated 133 of r²SCAN+rVV10's barriers to 0.008 eV on average (1% of their mean size), and 159 reaction energies to 0.012 eV (1%). A finer k-mesh moved such values by under 0.01 eV on average (under 1%), and by 0.17 eV at most.", "Segregation energies can depend more on the k-mesh than that average, where the dopant gives a carrier. A dopant can also give its carrier to the surface's own states, and its energy then needn't have levelled off by the deep reference's layer.", "Energies are electronic ones, extrapolated to no smearing, with no zero-point, thermal or entropy terms and no spin–orbit coupling. They hold for this slab and coverage, and the slab's size wasn't varied for this case."], "values": [{"quantity": "segregation energy to the third atomic layer", "definition": "The neutral slab's energy with the In atom there, less that with it in the ninth atomic layer, so it's negative where the shallower site is favoured. There is one In atom to 135 Å² of the face, so neither state is the dilute bulk's. Where a layer has several such sites, the lowest counts.", "eV": {"r²SCAN+rVV10": -0.26, "HSE06-D3(BJ)": -0.26, "rev-vdW-DF2": -0.22, "RPBE": -0.23, "ωB97M-V": -0.27}, "agreement": "The slab's 4 methods with dispersion agree on the sign, and span 0.05 eV, or 19% of r²SCAN+rVV10's value. RPBE, without dispersion, has the same sign as r²SCAN+rVV10."}, {"quantity": "segregation energy to the fifth atomic layer", "definition": "As for the value before, at this site.", "eV": {"r²SCAN+rVV10": -0.06, "HSE06-D3(BJ)": -0.05, "rev-vdW-DF2": -0.04, "RPBE": -0.04, "ωB97M-V": -0.06}, "agreement": "The slab's 4 methods with dispersion agree on the sign, and span 0.02 eV. RPBE, without dispersion, has the same sign as r²SCAN+rVV10."}, {"quantity": "segregation energy to the seventh atomic layer", "definition": "As for the value before, at this site.", "eV": {"r²SCAN+rVV10": -0.06, "HSE06-D3(BJ)": -0.06, "rev-vdW-DF2": -0.04, "RPBE": -0.04, "ωB97M-V": -0.06}, "agreement": "The slab's 4 methods with dispersion agree on the sign, and span 0.02 eV. RPBE, without dispersion, has the same sign as r²SCAN+rVV10."}], "states": {"about": "All of these are r²SCAN+rVV10's, unless a key names another method. An atom's number is its place in the cell, and a bonded neighbour is any atom within about 1.3 times the sum of the covalent radii, which at a saddle can be a mere contact. Bader's charges are left out where their basins were doubtful, and on a slab with covalent bonds between like atoms, where their signs can mislead. Löwdin's are on another scale, and are too positive by the electrons that their orbitals miss, as their mean shows. A slab's gap and edges are those of the whole thin slab at its k-points, surface states and underside included, so they aren't the material's own. Those points omit Γ, so they can overstate even the slab's gap, and serve only to compare states. The dipole is the whole cell's, and is positive where its positive end is on top.", "each": [{"state": "In in the third atomic layer", "formula": "Ga₄₇InAs₆₂H₁₂", "forms_relaxed_by_dft": 3, "bonded_neighbours_Å": {"In18": "As7 2.63, As24 2.64, As25 2.68, As10 2.77"}, "loewdin_charges_e": {"In18": 0.27, "mean of all atoms": 0.02}, "gap_eV": {"r²SCAN+rVV10": 1.22, "HSE06-D3(BJ)": 1.62}, "band_edges_from_the_vacuum_eV": {"r²SCAN+rVV10": {"highest_filled": -5.38, "lowest_empty": -4.16}, "HSE06-D3(BJ)": {"highest_filled": -5.56, "lowest_empty": -3.94}}, "dipole_e_Å": -0.42, "positions_Å": "As7 4.15 1.10 23.90; As10 7.34 4.53 23.36; In18 5.62 2.62 22.34; As24 7.27 1.35 20.71; As25 4.21 4.33 20.84"}, {"state": "In in the fifth atomic layer", "formula": "Ga₄₇InAs₆₂H₁₂", "forms_relaxed_by_dft": 3, "bonded_neighbours_Å": {"In36": "As28 2.61, As42 2.62, As43 2.62, As25 2.65"}, "loewdin_charges_e": {"In36": 0.27, "mean of all atoms": 0.02}, "gap_eV": {"r²SCAN+rVV10": 1.25, "HSE06-D3(BJ)": 1.64}, "band_edges_from_the_vacuum_eV": {"r²SCAN+rVV10": {"highest_filled": -5.38, "lowest_empty": -4.14}, "HSE06-D3(BJ)": {"highest_filled": -5.57, "lowest_empty": -3.92}}, "dipole_e_Å": -0.43, "positions_Å": "As25 4.17 4.17 21.02; As28 7.29 7.29 20.53; In36 5.63 5.64 19.37; As42 7.26 4.20 17.91; As43 4.20 7.26 17.90"}, {"state": "In in the seventh atomic layer", "formula": "Ga₄₇InAs₆₂H₁₂", "forms_relaxed_by_dft": 3, "bonded_neighbours_Å": {"In52": "As60 2.61, As42 2.62, As58 2.62, As44 2.63"}, "loewdin_charges_e": {"In52": 0.27, "mean of all atoms": 0.02}, "gap_eV": {"r²SCAN+rVV10": 1.24, "HSE06-D3(BJ)": 1.64}, "band_edges_from_the_vacuum_eV": {"r²SCAN+rVV10": {"highest_filled": -5.39, "lowest_empty": -4.15}, "HSE06-D3(BJ)": {"highest_filled": -5.57, "lowest_empty": -3.93}}, "dipole_e_Å": -0.43, "positions_Å": "As42 7.10 4.19 18.07; As44 10.25 7.33 18.06; In52 8.66 5.77 16.68; As58 10.19 4.24 15.20; As60 7.14 7.29 15.18"}, {"state": "In in the ninth atomic layer", "formula": "Ga₄₇InAs₆₂H₁₂", "forms_relaxed_by_dft": 3, "bonded_neighbours_Å": {"In66": "As74 2.61, As56 2.61, As72 2.62, As58 2.62"}, "loewdin_charges_e": {"In66": 0.27, "mean of all atoms": 0.02}, "gap_eV": {"r²SCAN+rVV10": 1.23, "HSE06-D3(BJ)": 1.63}, "band_edges_from_the_vacuum_eV": {"r²SCAN+rVV10": {"highest_filled": -5.39, "lowest_empty": -4.15}, "HSE06-D3(BJ)": {"highest_filled": -5.57, "lowest_empty": -3.94}}, "dipole_e_Å": -0.44, "positions_Å": "As56 7.14 1.32 15.30; As58 10.20 4.40 15.36; In66 8.69 2.86 13.88; As72 10.22 1.34 12.39; As74 7.13 4.38 12.44"}]}, "run_times": ["r²SCAN+rVV10 relaxation in our DFT code, with the learned potential PET-MAD choosing the steps, 12 runs (122 atoms): 194 to 486 s each on 16 vCPUs (AMD EPYC, Intel Xeon).", "r²SCAN+rVV10 single point in our DFT code, with a search for lower electronic states, 12 runs (122 atoms): 336 to 730 s each on 16 vCPUs (AMD EPYC, AMD EPYC 9755, Intel Xeon, Intel Xeon 6975P-C, Intel Xeon Platinum 8488C).", "rev-vdW-DF2 single point in our DFT code, with a search for lower electronic states, 4 runs (122 atoms): 296 to 676 s each on 16 vCPUs (AMD EPYC, Intel Xeon, Intel Xeon 6975P-C).", "RPBE single point in our DFT code, with a search for lower electronic states, 4 runs (122 atoms): 236 to 592 s each on 16 vCPUs (Intel Xeon).", "HSE06-D3(BJ) single point in our DFT code, with a search for lower electronic states (122 atoms): 39 s on one H100.", "ωB97M-V single point in our DFT code, with a search for lower electronic states, 2 runs (122 atoms): 4,360 to 4,664 s each on 32 vCPUs (AMD EPYC, Intel Xeon).", "HSE06-D3(BJ) single point in our DFT code, with a search for lower electronic states, 3 runs (122 atoms): 812 to 1,624 s each on 32 vCPUs (AMD EPYC, Intel Xeon).", "ωB97M-V single point in our DFT code, with a search for lower electronic states, 2 runs (122 atoms): 106 to 116 s each on one H100."]}